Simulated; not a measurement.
{"formula": "LaIn2Sn2", "space_group": "Cmcm", "property": "Mössbauer parameters", "of": {"nucleus": "119Sn"}, "method": {"name": "r²SCAN", "program": "dft", "known_error": "In our tests its isomer shifts missed 27 measured ones by 0.12 mm/s on average, and its splittings were typically a quarter off, and too large for tin(II)."}, "notes": ["The parameters are for atoms at rest. Velocities are for the γ ray of 23.87 keV. The splitting has the sign of eQVzz, for the excited level's tabulated quadrupole moment Q of −132 mb (Stone, IAEA, INDC(NDS)-0833, 2021). A site's number counts its element's sites in the structure's order.", "The isomer shift is against CaSnO₃ or SnO₂, from the density at the nucleus by a straight line that is fitted to the measured shifts of 27 sites. How well it ranks similar crystals hasn't been tested.", "Spin–orbit coupling is left out, which can move the gradients at and beside In and Sn. In our tests it moved some heavy elements' by next to nothing, and Bi's in Bi₂Se₃ by over half.", "The remaining notes are on the crystal's structure and ground state.", "r²SCAN puts grey tin, the reference for Sn, about 0.1 eV per atom too far below white tin, the metal (against the real difference in Mehl et al., arXiv:2010.07168). So a metal's formation energy can be about 0.1 eV too high for each Sn atom, as our fit to measured intermetallics also finds, with a wide scatter. That changes its energy above the hull only where elemental Sn is a competing phase."], "structure": {"cell": {"a": 4.662, "b": 25.314, "c": 4.638}, "sites": [["La", "4c", 0, 0.1479, 0.25], ["In", "4c", 0, 0.5456, 0.25], ["In", "4c", 0, 0.9557, 0.25], ["Sn", "4c", 0, 0.3582, 0.25], ["Sn", "4c", 0, 0.7494, 0.25]], "relaxed_in": "r²SCAN", "starting_structure": "a calculated one from the Alexandria database"}, "values": {"sites": {"Sn1": {"isomer_shift_mm_per_s": 2.5, "quadrupole_splitting_mm_per_s": -2.17, "Vzz_1e21_V_per_m2": 26.1, "asymmetry": 0.06, "Vzz_axis": "along b"}, "Sn2": {"isomer_shift_mm_per_s": 2.41, "quadrupole_splitting_mm_per_s": 0.81, "Vzz_1e21_V_per_m2": -9.8, "asymmetry": 0.02, "Vzz_axis": "along b"}}, "mean_isomer_shift_mm_per_s": 2.46}, "ground_state": {"method": "r²SCAN", "program": "dft", "energy_above_hull_meV_per_atom": 82, "magnetic_order": "none"}, "notes_on_the_results": {"notes": ["By Löwdin's projections, Sn1's valence shell holds 1.49 s and 2.48 p electrons, of which the p orbital along the axis of Vzz holds 0.65 electrons, and the two across it 0.92 each on average; Sn2's valence shell holds 1.53 s and 2.52 p electrons, of which the p orbital along the axis of Vzz holds 0.92 electrons, and the two across it 0.80 each on average. These counts move charge from anions to cations, so they compare only between sites with like neighbours, and to about 0.03 electron. In our tests such counts followed large changes of a gradient, but not always those of about 10%. In a few test crystals an s electron was worth about +3.6 mm/s of shift, and a p electron −0.4."]}, "run_times": {"this_property": ["r²SCAN single point with electric field gradients, 2 runs (10 atoms): 26 s (704 k-points) and 32 s (1,440 k-points) on 16 vCPUs (Intel Xeon).", "r²SCAN single point (10 atoms, 324 k-points): 97 s on 4 vCPUs (Intel Xeon).", "Together these used 22 vCPU-minutes."]}}